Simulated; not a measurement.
{"step": "CHCHCHCC* → CHCHCH* + C2*", "face": "η₂-CuAl(001)", "about": "Part of a network of reactions for the thermal atomic layer deposition of CuAl on itself. The slab was cut from the crystal at rev-vdW-DF2's lattice (a = 12.064, b = 4.085, c = 6.914 Å), and is 11.3 Å thick, with its lowest 70% of atoms held and Al and Cu outermost. That cell is monoclinic, with β = 124.9°. In rev-vdW-DF2 it had the lowest surface energy of 43 endings of 6 low-index faces that aren't polar, each in its smallest cell, at chemical potentials midway between those of the film's equilibria with its two neighbouring solids. In rev-vdW-DF2's tests of this slab with Cl, CO and an adatom, a finer k-mesh than the energies' moved an energy of adsorption by up to 0.02 eV (1.6%), a wider cell (where the site was the same) by 0.01 eV (1.1%), and more held layers by 0.05 eV (3.6%), where the percentages are of those energies' mean size. The film is taken to be this form of the crystal, though it may grow in another, or be amorphous.", "method": "Plane-wave PAW DFT in our DFT code. rev-vdW-DF2 made the structures and vibrations, from starts that learned potentials proposed, and r²SCAN+rVV10, optB88-vdW and RPBE are single points on those structures. optB88-vdW is close kin to rev-vdW-DF2, so their agreement shows little, and RPBE has no dispersion, so it binds large fragments too weakly. A star marks what is adsorbed. Each fragment is alone in its cell on a clean face, where a film that grows is crowded and rough. Energies are electronic, with no zero-point energy unless they say so. The slab is Al60Cu55, with its lowest 80 atoms held, in a cell of 1.23 nm² by 27.5 Å, with a dipole correction. Its k-mesh is 2×2 shifted for structures and 3×3 shifted for energies, which are extrapolated from a Gaussian smearing of 0.2 eV. Each energy had a search for lower electronic states. rev-vdW-DF2's also tested for a magnet, and the other methods have spin only where it found one. Wavenumbers are with the slab held still, so by the reduced mass the stretch of a bond to one of its atoms is too low, by up to about half where that atom is much the lighter. Reactants and products are each at their lowest found, and apart, from runs that aren't among those timed here. Atoms count as bonded within 1.22 times the sum of their covalent radii plus 0.1 Å, and hollows of different stacking aren't told apart.", "search": "The learned potential PET-MAD began 18 scans and 40 guesses with the bonds half made, and refined the lowest, which it also tried at 24 other places. Another learned potential climbed from 32 copies of the lowest tops. DFT tried 2 of the lowest paths, and a lower one may exist. Moves between sites and conformers are taken to be faster than the step. One calculator jumped between all these structures, which is the likely cause of any warning on its trajectory's energy.", "known_errors": ["Against 15 barriers of small molecules on Ru, Rh, Ir and NiAl, derived from measurements (three are those of functionals that match molecular beams, one of them RPBE), the mean absolute error was 0.41 eV (46% of the mean size) in rev-vdW-DF2, 0.50 (55%) in r²SCAN+rVV10, 0.35 (39%) in optB88-vdW and 0.16 (18%) in RPBE. On average rev-vdW-DF2 put the 7 from the gas 0.56 eV (77%) too low, the 5 splittings on the surface 0.29 eV (31%) too low and the 3 recombinations 0.28 eV (22%) too high. In rev-vdW-DF2, 29 differences between them of over 0.2 eV (0.87 on average) were 58% off, and 86% had the right sign. So rev-vdW-DF2 missed our pass mark (0.2 eV and 25%, with differences under 50% off and 85% right in sign). RPBE met it. Trends between faces are barely tested. No measured case had a halogen, a precursor or a large ligand, or was on Mo or a silicide.", "A random 162 steps were searched again on PET-MAD alone, about three times as hard and from another seed. In rev-vdW-DF2 its top was over 0.1 eV lower (about 14% of a typical barrier) in 24, and that much higher in 11. Only 10 of the lower ones were converged saddles that lead to the products, and those were at most 0.5 eV lower.", "As a test of the program alone, VASP made r²SCAN+rVV10 single points on the same structures for 1099 steps of smaller fragments without spin. Its barriers differed from our DFT code's by a mean 0.004 eV (0.6% of their mean size), and by at most 0.03."], "outcome": "The top is a saddle that was converged on DFT's forces, with a negative curvature along its mode. DFT relaxations from its two sides gave the structures before and after it. Those could stop at 0.05 eV/Å, so either may be a shelf and no true minimum.", "top_above_the_reactants_eV": {"rev-vdW-DF2": 0.98, "r²SCAN+rVV10": 0.93, "optB88-vdW": 0.9, "RPBE": 0.97, "range": "0.08 eV, 8% of their mean size (0.08 eV without RPBE)"}, "reaction_energy_eV": {"rev-vdW-DF2": 0.33, "r²SCAN+rVV10": 0.12, "optB88-vdW": 0.32, "RPBE": 0.16, "range": "0.21 eV, 90% of their mean size (0.21 eV without RPBE)", "signs": "agree"}, "rates": {"about": "By transition-state theory, at kT/h over the highest in free energy of the top and the two sides, with no tunnelling, diffusion or count of equivalent paths. Where two fragments meet, a constant is per site, and is to be multiplied by both coverages. The adsorbate's atoms vibrate harmonically on a rigid slab, with imaginary modes and those under 50 cm⁻¹ raised to that, which understates the entropy of what is loosely bound.", "°C": [200, 300, 400], "forward": {"rev-vdW-DF2_zero_point_change_to_the_top_eV": -0.06, "rev-vdW-DF2_prefactor_over_the_top_at_300_°C_per_s": "1.5e+13", "log10_rate_constant_per_s": {"rev-vdW-DF2": [3.3, 5.1, 6.4], "r²SCAN+rVV10": [3.8, 5.5, 6.7], "optB88-vdW": [4.2, 5.8, 7.0], "RPBE": [3.5, 5.2, 6.5], "range": [0.9, 0.7, 0.6], "range_without_RPBE": [0.9, 0.7, 0.6]}}, "backward": {"rev-vdW-DF2_zero_point_change_to_the_top_eV": -0.01, "rev-vdW-DF2_prefactor_over_the_top_at_300_°C_per_s": "2.7e+12", "log10_rate_constant_per_s": {"rev-vdW-DF2": [5.6, 6.8, 7.6], "r²SCAN+rVV10": [3.8, 5.3, 6.4], "optB88-vdW": [6.2, 7.3, 8.1], "RPBE": [3.8, 5.3, 6.4], "range": [2.4, 2.0, 1.7], "range_without_RPBE": [2.4, 2.0, 1.7]}}}, "in_rev-vdW-DF2": {"apart": {"CHCHCHCC*": "C to 1 Al and 2 Cu; C to 2 Al (×2); C to 1 Al", "CHCHCH*": "C to 2 Al; C to 1 Al and 1 Cu", "C2*": "C to 1 Al and 1 Cu (×2)"}, "along_the_path": {"before": {"eV_against_the_top_on_the_structures_mesh": -0.98, "parting_C2–C3_Å": 1.49, "bonded": "C to 1 Al and 2 Cu; C to 2 Al (×2); C to 1 Al"}, "top": {"eV_against_the_top_on_the_structures_mesh": 0.0, "parting_C2–C3_Å": 2.28, "bonded": "C to 1 Al and 2 Cu; C to 1 Al and 1 Cu; C to 1 Al; C to 2 Al"}, "after": {"eV_against_the_top_on_the_structures_mesh": -0.67, "parting_C2–C3_Å": 3.42, "bonded": "C to 1 Al and 2 Cu (×2); C to 1 Al and 1 Cu; C to 2 Al"}}, "at_the_top": {"bonds_to_the_slab_Å": {"C1–Al(s)": [1.92], "C1–Cu(s)": [2.01, 2.25], "C2–Al(s)": [1.99], "C2–Cu(s)": [2.34], "C3–Al(s)": [1.99], "C7–Al(s)": [2.02, 2.04]}, "own_bonds_Å": {"C1–C2": 1.3, "C3–H4": 1.1, "C3–C5": 1.39, "C5–H6": 1.1, "C5–C7": 1.45, "C7–H8": 1.1}, "bader_charge_e": -3.55, "bader_charges_e": {"C1": -0.95, "C2": -0.73, "C3": -0.68, "H4": 0.01, "C5": -0.02, "H6": 0.01, "C7": -1.2, "H8": 0.0}, "work_function_eV": {"clean": 4.09, "with_it": 4.23}, "d_band_centre_of_the_bonded_atoms_when_clean_eV": -3.68, "largest_move_of_a_slab_atom_Å": 1.27, "wavenumbers_cm-1": "320i 160 204 240 312 332 394 409 418 449 569 629 714 767 921 991 1094 1206 1268 1396 1652 2948 2964 2981", "structure_Å": "C1 0.00 0.00 0.86; C2 0.84 -0.98 1.00; C3 -0.09 -2.78 2.06; H4 -0.81 -2.46 2.82; C5 1.08 -3.31 2.58; H6 1.11 -3.47 3.67; C7 2.34 -3.53 1.89; H8 3.16 -3.80 2.57; Cu(s) 0.18 -0.81 -1.23; Al(s) -1.37 1.07 0.03; Cu(s) 1.27 1.27 -0.05; Al(s) 2.58 -1.90 0.72; Al(s) -0.93 -2.88 0.26; Al(s) 2.40 -4.74 0.26"}}, "notes_on_the_results": {"doubts": ["CHCHCHCC* moves an atom of the slab by 1.3 Å, so it doesn't simply lie on the face as that was cut.", "The top moves an atom of the slab by 1.27 Å, so it doesn't simply lie on the face as that was cut."]}, "run_times": ["a search for a fragment's poses with the learned potential PET-MAD (123 atoms): 929 s on 16 vCPUs (AMD EPYC).", "a search for a step's saddles with the learned potential PET-MAD (123 atoms): 657 s on 16 vCPUs (AMD EPYC).", "rev-vdW-DF2 search for a saddle and its ends in our DFT code, with the learned potential PET-MAD choosing the steps (123 atoms): 1,355 s on 16 vCPUs (Intel Xeon).", "rev-vdW-DF2 relaxation of a slab in our DFT code (115 atoms): 109 s on 16 vCPUs (Intel Xeon).", "rev-vdW-DF2 single point on a slab in our DFT code, with a search for lower electronic states, 3 runs (115 to 123 atoms): 61 to 696 s each on 16 vCPUs (AMD EPYC, Intel Xeon).", "r²SCAN+rVV10 single point on a slab in our DFT code, with a search for lower electronic states, 2 runs (115 to 123 atoms): 171 to 745 s each on 16 vCPUs (AMD EPYC, Intel Xeon).", "optB88-vdW single point on a slab in our DFT code, with a search for lower electronic states, 2 runs (115 to 123 atoms): 127 to 266 s each on 16 vCPUs (AMD EPYC, Intel Xeon).", "RPBE single point on a slab in our DFT code, with a search for lower electronic states, 2 runs (115 to 123 atoms): 43 to 86 s each on 16 vCPUs (AMD EPYC, Intel Xeon).", "searches for saddles and their ends with a learned potential, and not DFT (123 atoms): 33 s on one shared H100.", "rev-vdW-DF2 force constants of an adsorbate by finite differences in our DFT code, 2 runs (123 atoms): 508 to 1,358 s each on 16 vCPUs (AMD EPYC, Intel Xeon)."]}